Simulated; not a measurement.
{"formula": "CsTlCeCl6", "space_group": "P-31c", "property": "orbital make-up of the electronic states", "method": {"name": "r²SCAN+rVV10, with Löwdin's projections of the states", "program": "our DFT code", "known_error": "In our tests on 61 crystals, our DFT code and VASP agreed within 0.05 eV on a centre and 1 point on a share nine times in ten, but another choice of orbitals often changes a share by 10 to 60% of itself, and typically moves a centre by 0.1 eV, or by 0.3 for an early metal's d and 0.7 for a metal's p."}, "notes": ["Our DFT code projects the states on free atoms' orbitals, made orthogonal by Löwdin's method, and our own script averages over energy, so counts and shares are approximate.", "A shell's centre is the mean energy of the middle 80% of its filled states, over all its element's atoms, and its marks are the means around their 10% and 90% points. Its count includes its share of the bonds, so a formally empty shell has one too.", "Energies are from the valence-band top, and states are counted down to −12 eV, or −17 for Cs 5p, Tl 6s, Tl 6p, Ce 5d and Cl 3p. A shell may have gaps between its marks, so its centre is a mean and needn't be a level. Weight in a distant band can pull a mark far out, and the centre too.", "The shares of the highest filled and the lowest empty state are means over any states that are degenerate with them. Those within 0.3 eV can differ, since a flatter band nearby can outweigh that state.", "The rest of the states lies in shells that aren't named, such as most elements' outer s, or in no orbital, as between the atoms. Most metals' empty p shells aren't projected on, so their neighbours' counts and shares take in part of that weight.", "The empty d shell of Cs isn't projected on, so the other atoms' shares take in part of that weight.", "The d shell of Ce is wide enough to take in part of the neighbours' states, so its weight in the filled states can be too high.", "These states are calculated without spin–orbit coupling, which would split Ce 4f, Cs 5p and Tl 6p.", "The remaining notes are on the crystal's structure and ground state.", "Without spin–orbit coupling, the gap in r²SCAN+rVV10 of a halide of Tl or Pb is typically about 10% too narrow."], "structure": {"cell": {"a": 7.885, "c": 12.471}, "sites": [["Cs", "2b", 0, 0, 0], ["Tl", "2c", "1/3", "2/3", 0.25], ["Ce", "2d", "2/3", "1/3", 0.25], ["Cl", "12i", 0.0494, 0.4029, 0.63]], "relaxed_in": "r²SCAN+rVV10", "starting_structure": "a calculated one from the Alexandria database"}, "values": {"filled_shells": {"Cs 5p": {"electrons_per_atom": 6.0, "centre_eV": -6.1, "lower_mark_eV": -6.1, "upper_mark_eV": -5.9}, "Tl 6s": {"electrons_per_atom": 2.0, "centre_eV": -2.4, "lower_mark_eV": -3.7, "upper_mark_eV": 0.0}, "Tl 6p": {"electrons_per_atom": 0.7, "centre_eV": null, "lower_mark_eV": null, "upper_mark_eV": -1.1}, "Ce 5d": {"electrons_per_atom": 2.0, "centre_eV": null, "lower_mark_eV": null, "upper_mark_eV": -1.4}, "Ce 4f": {"electrons_per_atom": 1.0, "centre_eV": -0.99, "lower_mark_eV": -1.4, "upper_mark_eV": -0.1}, "Cl 3p": {"electrons_per_atom": 5.4, "centre_eV": -1.34, "lower_mark_eV": -2.3, "upper_mark_eV": -0.6}}, "shares_within_0.3_eV_of_the_valence_band_top_percent": {"Cl 3p": 54, "Tl 6s": 34, "Ce 4f": 7, "Ce 5d": 3, "the rest": 2}, "shares_within_0.3_eV_of_the_conduction_band_bottom_percent": {"Ce 4f": 97, "Cl 3p": 3}, "shares_of_the_highest_filled_state_percent": {"Cl 3p": 54, "Tl 6s": 34, "Ce 4f": 8, "Ce 5d": 3, "the rest": 1}, "shares_of_the_lowest_empty_state_percent": {"Ce 4f": 100}}, "ground_state": {"method": "r²SCAN+rVV10", "program": "our DFT code", "energy_above_hull_meV_per_atom": 73, "magnetic_order": "none"}, "notes_on_the_results": {"notes": ["Part of Tl 6p lies far down, among the s bands, which pull its lower mark down to −13.4 eV, and can pull its centre too, which comes out at −3.77 eV, so neither is given as a value.", "Part of Ce 5d lies far down, among the s bands, which pull its lower mark down to −13.7 eV, and can pull its centre too, which comes out at −3.74 eV, so neither is given as a value.", "The highest energy at which Cs 5p holds most of the states is −6.03 eV, and the next band begins 2.30 eV above that."]}, "run_times": {"this_property": ["Our DFT code, r²SCAN+rVV10 single point with density of states (18 atoms, 48 k-points, 320-point k-mesh for the density of states): 41 s on 16 vCPUs (Intel Xeon)."]}}